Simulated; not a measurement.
{"formula": "PtSO4", "space_group": "Cc", "property": "effective masses", "method": {"name": "r²SCAN+rVV10 without spin–orbit coupling or phonons, as the bare bands' conductivity masses, averaged over each edge's carriers at 300 K", "program": "The DFT code and BoltzTraP2 26.3.1"}, "notes": ["The layers lie in the ab plane.", "A carrier's mass is the harmonic mean over directions.", "The distance to the next band is the least at one k-point, among the states within 0.1 eV of the edge.", "Spin–orbit coupling on its heavy atoms can change the masses markedly.", "Values are capped at 50 mₑ. A heavier mass is only rough, and the interpolation's noise can make it far too light.", "Coordinates of k are in the reciprocal axes of the conventional cell.", "The remaining notes are on the crystal's structure and ground state.", "In our tests on compounds of Rh, Ir, Pd, Pt or Au with oxygen or a halogen, the gap in r²SCAN+rVV10 was typically 30 to 50% narrower than HSE06's, which may itself be too wide.", "With spin–orbit coupling a gap in r²SCAN+rVV10 is usually too narrow, so it needn't be nearer the real one than the gap without."], "caution": "Some of these results are doubtful; see the notes after them.", "values": {"electron_mass_mₑ": 1.4, "electron_masses_by_direction_mₑ": {"along b": 0.91, "along a": 0.91, "normal to the ab plane": "over 50"}, "electron_mass_within_layers_mₑ": 0.91, "electron_density_of_states_mass_mₑ": 4.1, "effective_density_of_conduction_states_at_300_K_per_cm3": 2.1e+20, "conduction_bottom_at": "Γ", "distance_to_the_next_conduction_band_eV": 0.0, "hole_mass_mₑ": 8.2, "hole_masses_by_direction_mₑ": {"along b": 5.9, "at 3° from a": 6.0, "at 3° from the normal to the ab plane": 36}, "hole_mass_within_layers_mₑ": 5.9, "hole_density_of_states_mass_mₑ": 17, "effective_density_of_valence_states_at_300_K_per_cm3": 1.7e+21, "valence_top_at": "near k = (0.75, 0, −0.25)", "distance_to_the_next_valence_band_eV": 0.0}, "structure": {"cell": {"a": 8.634, "b": 8.635, "c": 9.067, "beta": 103.35}, "sites": [["Pt", "4a", 0, 0.0577, 0], ["Pt", "4a", 0.0404, 0.4396, 0.6744], ["S", "4a", 0.2702, 0.1902, 0.5872], ["S", "4a", 0.2702, 0.3099, 0.0872], ["O", "4a", 0.119, 0.2548, 0.9877], ["O", "4a", 0.1663, 0.2422, 0.6871], ["O", "4a", 0.1924, 0.0658, 0.4821], ["O", "4a", 0.2409, 0.4381, 0.1863], ["O", "4a", 0.3008, 0.3175, 0.4879], ["O", "4a", 0.3495, 0.1861, 0.1915], ["O", "4a", 0.3702, 0.362, 0.9834], ["O", "4a", 0.4191, 0.1351, 0.6914]], "relaxed_in": "r²SCAN+rVV10", "starting_structure": "a calculated one from the Open Quantum Materials Database"}, "ground_state": {"method": "r²SCAN+rVV10", "program": "dft", "energy_above_hull_meV_per_atom": 45, "magnetic_order": "none"}, "notes_on_the_results": {"notes": ["Electrons, whose edge lies at Γ: 0.91 mₑ along b, 0.91 along a and 7600 normal to the ab plane, with a harmonic mean of 1.37. Within the layers the harmonic mean is 0.91. Their density-of-states mass, with all bands and valleys, is 4.07 mₑ. Two bands meet at the edge, to within 5 meV.", "HSE06 puts the valence top at zone-boundary point k = (0, 1, 0), so the holes' masses may differ from these.", "With spin–orbit coupling the conduction bottom is at a point near k = (0, 0, 0.17), so the electrons' masses may differ from these.", "The remaining notes are on the crystal's structure and ground state.", "The crystal lies 45 meV per atom above another structure of this formula, one from OQMD in space group P4_2/m."], "on_the_method": {"known_error": "We have no test on bands as narrow as its holes', whose masses depend strongly on the functional, and whose real carriers often hop as small polarons."}}, "run_times": {"this_property": ["r²SCAN+rVV10 single point with band energies, 5 runs (24 atoms, 32 k-points): from 22 s (bands at 57 k-points) to 86 s (bands at 320 k-points) on 16 vCPUs (Intel Xeon), summing to 5.1 min.", "r²SCAN+rVV10 single point with band energies (24 atoms, 32 k-points, bands at 1 k-point): 20 s on 4 vCPUs (Intel Xeon).", "BoltzTraP2, band interpolation and Boltzmann transport (24 atoms, 12 bands, 569 irreducible k-points): 6 s on 4 vCPUs (Intel Xeon).", "Together these used 83 vCPU-minutes."]}}